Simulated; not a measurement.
{"formula": "Rb4U3Se10", "space_group": "I4/mmm", "property": "electric field gradients and quadrupole couplings", "method": {"name": "r²SCAN+rVV10", "program": "dft", "known_error": "In our tests on 74 crystals, none a known magnet or with a U, 83 quadrupole couplings lay typically 10% from the measured ones, but small ones can be far off, and in four salts with nearly degenerate d orbitals Fe's Mössbauer splittings were mostly 1.6 to 3 times too large."}, "notes": ["The gradients are for atoms at rest. Vzz is the tensor's principal value of largest size. A coupling is the size of eQVzz/h, for the isotope's tabulated quadrupole moment Q (Stone, IAEA, INDC(NDS)-0833, 2021). A site's number counts its element's sites in the structure's order.", "Spin–orbit coupling is left out, which can move the gradients at and beside U. In our tests it moved some heavy elements' by next to nothing, and Bi's in Bi₂Se₃ by over half.", "The gradients are those of the magnetic state, whose order, uneven filling of the orbitals or slight distortion can give a site a gradient or an asymmetry that the structure's symmetry forbids. Where it makes a site's atoms differ, the largest is given. An NQR line leaves out the hyperfine field of that order, which would split it.", "The remaining notes are on the crystal's structure and ground state.", "A partly filled 5f shell has several states in r²SCAN, and a calculation can end in one that is up to 0.1 eV per atom above the lowest, with another gap and another ranking of the magnetic orders.", "The ground state's moments on uranium are the spins alone, without the orbital moments that spin–orbit coupling brings. The real moments on uranium, and their order, may be quite different, or they may vanish.", "r²SCAN puts the filled 5f levels of uranium too high and the empty ones too low, which can close a gap.", "r²SCAN+rVV10 can give a metal moments that are too large, or that the real one lacks, and can choose the wrong order."], "caution": "Some of these results are doubtful; see the notes after them.", "values": {"sites": {"Rb1": {"Vzz_1e21_V_per_m2": -0.9, "asymmetry": 0.01, "Vzz_axis": "along c (towards a neighbouring Se)", "isotope": "87Rb", "quadrupole_coupling_size_MHz": 2.92, "highest_NQR_line_MHz": 1.46}, "Rb2": {"Vzz_1e21_V_per_m2": -0.1, "asymmetry": 0.04, "Vzz_axis": "along c", "isotope": "87Rb", "quadrupole_coupling_size_MHz": 0.323, "highest_NQR_line_MHz": 0.162}, "U1": {"Vzz_1e21_V_per_m2": null}, "U2": {"Vzz_1e21_V_per_m2": null}, "Se1": {"Vzz_1e21_V_per_m2": 4.66, "asymmetry": 0.32}, "Se2": {"Vzz_1e21_V_per_m2": -3.58, "asymmetry": 0.0}, "Se3": {"Vzz_1e21_V_per_m2": -8.46, "asymmetry": 0.0}, "Se4": {"Vzz_1e21_V_per_m2": null}}}, "structure": {"cell": {"a": 5.438, "c": 38.611}, "sites": [["Rb", "4e", 0, 0, 0.2977], ["Rb", "4e", 0, 0, 0.4297], ["U", "2a", 0, 0, 0], ["U", "4e", 0, 0, 0.1415], ["Se", "4c", 0, 0.5, 0], ["Se", "4e", 0, 0, 0.0695], ["Se", "4e", 0, 0, 0.2089], ["Se", "8g", 0, 0.5, 0.1377]], "relaxed_in": "r²SCAN+rVV10", "starting_structure": "a calculated one from the Alexandria database"}, "ground_state": {"method": "r²SCAN+rVV10", "program": "dft", "energy_above_hull_meV_per_atom": 46, "magnetic_order": "antiferromagnetic"}, "notes_on_the_results": {"notes": ["In 10²¹ V/m², Vzz comes out as −4.35 (asymmetry 0.01) at U1 and −5.4 (asymmetry 0.00) at U2. That isn't given as a value, since the f shell may be partly filled, and this calculation can't be relied on for which of its orbitals are filled.", "In 10²¹ V/m², Vzz comes out as −3.96 (asymmetry 0.41) at Se4. That isn't given as a value, since it changes much with the k-points.", "At Rb2, a coarser mesh of k-points changes the gradient by 14%.", "At Se1, Se2 and Se3, a coarser mesh of k-points may change the gradient by up to a quarter, or by 0.04 × 10²¹ V/m² where it is small.", "The remaining notes are on the crystal's structure and ground state.", "Against the structure on which the magnetic orders were first compared, the lowest one's relaxation shifts atoms by up to 0.04 Å.", "Spin–orbit coupling takes the ground state's density of states at the Fermi level from 0.36 to 0.69 per eV per atom. So large a change may come from a sharp peak, and is then unreliable."]}, "run_times": {"this_property": ["r²SCAN+rVV10 single point with electric field gradients, 2 runs (34 atoms, spin-polarised): 2.2 min (60 k-points) and 2.6 min (100 k-points) on 16 vCPUs (Intel Xeon)."]}}